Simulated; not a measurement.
{"formula": "Ca2AuZnN", "space_group": "P2_1/m", "property": "relaxed structure and formation energy", "method": {"name": "r²SCAN", "program": "dft", "known_error": "On compounds other than oxides and halides in our tests, it missed measured formation enthalpies by 0.06 eV per atom and volumes by 1.6% on average. Its competing phases and elements may have used any of our builds. Put on one zero, their energies agreed within 0.13 meV per atom in nine of ten, but about one magnetic run in fifty ended in another state."}, "notes": ["A learned potential took the relaxation's first steps, and DFT finished it. No distortion of lower symmetry was looked for, except any that an order of spins or orbitals brings, so the crystal may be unstable against one.", "The values with spin–orbit coupling rest on a further run, with no atom moved. All the others leave it out.", "The hull is built from a list of measured and predicted phases of these elements, in the same method. Most of those were relaxed by a learned potential and then loosely by DFT, which in a few left the potential's cell as it was.", "In our tests the cohesive energies of 22 transition metals missed by 0.4 eV per atom on average, and a compound carries its elements' errors in proportion.", "The states at the Fermi level are averaged over about 0.1 eV.", "A label such as Ca1 counts that element's sites, in the structure's order.", "The formation energy is relative to fcc Ca, fcc Au, hcp Zn and N₂ molecules.", "Our list of phases has no other structure of this formula, so none was compared."], "structure": {"cell": {"a": 7.33, "b": 3.638, "c": 7.796, "beta": 112.32}, "sites": [["Ca", "2e", 0.126, 0.25, 0.3722], ["Ca", "2e", 0.1991, 0.25, 0.9927], ["Au", "2e", 0.6713, 0.25, 0.2919], ["Zn", "2e", 0.5632, 0.25, 0.6438], ["N", "2e", 0.8432, 0.25, 0.8145]], "relaxed_in": "r²SCAN", "before_relaxation": {"source": "a calculated one from the Alexandria database", "space_group": "P2_1/m", "cell": {"a": 7.456, "b": 3.631, "c": 7.955, "beta": 112.72}, "sites": [["Ca", "2e", 0.1276, 0.25, 0.3736], ["Ca", "2e", 0.1964, 0.25, 0.9939], ["Au", "2e", 0.6761, 0.25, 0.2871], ["Zn", "2e", 0.5613, 0.25, 0.6505], ["N", "2e", 0.8436, 0.25, 0.815]]}}, "values": {"formation_energy_eV_per_atom": -0.75, "energy_above_hull_meV_per_atom": 53, "cohesive_energy_eV_per_atom": 3.52, "band_gap_eV": 0.0, "states_at_fermi_level_per_eV_per_atom": 0.35, "unenhanced_sommerfeld_coefficient_mJ_per_K2_per_mol_of_atoms": 0.82, "density_g_per_cm3": 6.16, "volume_Å3_per_atom": 19.23, "magnetic_order": "none", "formation_energy_with_spin_orbit_eV_per_atom": -0.75, "band_gap_with_spin_orbit_eV": 0.0, "states_at_fermi_level_with_spin_orbit_per_eV_per_atom": 0.34, "dimensions_of_bonding": 3, "is_polar": false, "nearest_neighbours_Å": {"Zn–N": 1.98, "Ca–N": 2.39, "Au–Zn": 2.68}, "neighbours": {"Ca1": "2 N at 2.39 Å (99° apart), 3 Zn (2 at 2.95 and 1 at 3.10 Å) and 3 Au (2 at 3.07 and 1 at 3.15 Å)", "Ca2": "3 N at 2.45 Å, 1 Ca at 3.20 Å, 2 Zn at 3.26 Å and 3 Au (2 at 3.28 and 1 at 3.36 Å)", "Au": "3 Zn (2 at 2.68 and 1 at 3.13 Å, the nearest two 86° apart) and 6 Ca at 3.07 to 3.36 Å", "Zn": "1 N at 1.98 Å, 3 Au (2 at 2.68 and 1 at 3.13 Å), 2 Zn at 2.76 Å and 5 Ca (2 at 2.95, 1 at 3.10 and 2 at 3.26 Å)", "N": "1 Zn at 1.98 Å and 5 Ca (2 at 2.39 and 3 at 2.45 Å) [NZnCa₅ octahedron, angles 83 to 99°]"}, "shortest_distances_of_other_pairs_Å": {"Au–Au": 3.64}, "lowest_mixture_of_other_formulas": [{"formula": "Ca2ZnN2", "space_group": "I4/mmm", "share_of_atoms": 0.5, "formation_energy_eV_per_atom": -0.869, "structure_is_from": "the Materials Project"}, {"formula": "CaAuZn", "space_group": "Pnma", "share_of_atoms": 0.3, "formation_energy_eV_per_atom": -0.66, "structure_is_by_analogy": true}, {"formula": "CaAu", "space_group": "P2_1/m", "share_of_atoms": 0.2, "formation_energy_eV_per_atom": -0.853, "structure_is_by_analogy": true}], "energy_above_that_mixture_meV_per_atom": 53}, "notes_on_the_results": {"notes": ["Through its 2 N, Ca1 shares an edge with 1 Ca, and corners with 6 Ca (Ca–N–Ca 91 to 178°). Through its 3 N, Ca2 shares edges with 3 Ca, and corners with 6 Ca (Ca–N–Ca 91 to 178°). That count leaves out Au and Zn.", "No lower state came from starting with parallel spins."]}, "run_times": {"relaxation_and_ground_state": ["The learned potential PET-MAD, first guess at the structure, which DFT may not use (10 atoms): 15 s on 4 vCPUs (AMD EPYC).", "r²SCAN single point, 2 runs (10 atoms): 7 s (168 k-points, light settings) and 12 s (50 k-points, spin-polarised) on 4 vCPUs (AMD EPYC).", "r²SCAN single point, 3 runs (10 atoms): from 8 s (168 k-points, spin-polarised, light settings) to 9 s (448 k-points) on 16 vCPUs (AMD EPYC), summing to 26 s.", "r²SCAN relaxation, 2 runs (10 atoms, 6 steps): 14 s (200 k-points) and 22 s (448 k-points) on 16 vCPUs (AMD EPYC).", "r²SCAN single point with band energies (10 atoms, 240 k-points, bands at 332 k-points): 13 s on 16 vCPUs (AMD EPYC).", "r²SCAN single point with density of states (10 atoms, 96 k-points, 768-point k-mesh for the density of states): 8 s on 16 vCPUs (AMD EPYC).", "r²SCAN+SOC single point with density of states (10 atoms, 96 k-points, 768-point k-mesh for the density of states): 40 s on 16 vCPUs (AMD EPYC).", "Together these used 35 vCPU-minutes."]}}